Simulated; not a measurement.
{"material": "amorphous SiO₂/largely crystalline HfO₂ with an oxide layer of 75% Ta and 25% Pr", "family": "dipole layers between amorphous silica and largely crystalline hafnia", "design": {"dopant": "Pr", "codopant": "Ta", "share": 75}, "added_cations_1e14_per_cm2": {"Pr": 1.81, "Ta": 5.44}, "method": "Learned potentials made this structure. NEP89 quenched the two films, and PET-MAD relaxed them, and then, with every mass set to 25 u, melted the middle of the stack at 5000 K, held it at 3200 K for 4.5 ps, cooled it to 1400 K in 9 ps and then to 100 K, and relaxed it. r²SCAN in our DFT code at 500 eV (PAW, Γ point, dipole correction) then relaxed it for up to 12 steps, towards 0.12 eV/Å. Atoms tagged 0 stayed where the potentials put them, and those tagged 2 moved as one body. The undoped stacks' and crystalline oxides' values were calculated beforehand in our DFT code, with the same PAW files. A threshold shift is the vacuum step of a blank, which is the same stack with a layer of HfO₂, less this stack's. The learned potential is poor for open 4f shells, so it melted La in place of Pr, and only the DFT relaxation tells the two apart. There Pr is trivalent, with its 4f electrons held in the core, so their levels are left out of the gap.", "check_against_measurements": "This method missed its check: for six elements, differences between mean shifts were 0.32 V off, where 0.25 was allowed and predicting no change gives 0.44. That supports a large change's direction, and not its size. The other quantities are unchecked. No measured shift was compared for Pr.", "limits": "There is no silicon channel, gate metal or fixed charge, and the layer was put at the interface by hand. The potentials have no explicit long-range electrostatics. PET-MAD's energies favour large dipoles more than r²SCAN's do, so it probably exaggerates differences between layers. The slab's free faces can set its gap. The melt's height is fixed by an assumed volume for each oxide, which the added thickness mostly repeats.", "note": "This is one small glass. Its step scatters from glass to glass by 0.6 to 1.2 V, depending on the layer, so only the mean of many is a prediction. A state's shares are as our DFT code divides it among the atoms, and another division would give other shares.", "caution": "Some of these results are doubtful; see the notes after them.", "zero_of_the_shifts": "The blank only adds HfO₂ to HfO₂, which should shift nothing, yet its vacuum step lies 0.26 ± 0.05 V from that of the stack with no layer, for an unknown cause. So the zero of these shifts is unsure by about that much, and those from the blank were mostly more negative than the measured ones. This layer's mean shift is negative from the blank and positive from the stack with no layer, so the calculation doesn't show which way it moves a threshold.", "threshold_shift_of_all_cells_V": {"mean": -0.26, "standard_error": 0.074, "cells": 127, "mean_from_the_stack_with_no_layer": 0.009}, "r2SCAN": {"vacuum_step_hafnia_less_silica_eV": -1.502, "slab_gap_eV": 3.679, "highest_filled_state_shares": {"Si": 0.02, "O": 0.96, "Hf": 0.01, "Ta": 0.01, "Pr": 0.0}, "lowest_empty_state_shares": {"Si": 0.0, "O": 0.34, "Hf": 0.06, "Ta": 0.57, "Pr": 0.03}, "threshold_shift_V": -0.411, "largest_force_left_eV_per_angstrom": 0.088, "dopants": {"Pr": {"effective_coordination_number": 4.07, "oxygen_bond_angstrom": 2.386, "share_of_its_oxygens_on_Si": 0.22, "share_of_its_oxygens_on_Hf": 0.67}, "Ta": {"effective_coordination_number": 5.11, "oxygen_bond_angstrom": 1.947, "share_of_its_oxygens_on_Si": 0.28, "share_of_its_oxygens_on_Hf": 0.55}}, "Si_O_Si_bridges": 42, "oxygens_on_one_Si": 12, "O_O_bonds": 0}, "structure_from_the_learned_potentials": {"cell_angstrom": [10.5, 10.5, 30.0], "elements": "Si Si O O O O Si Si O Si Si Si O O Si O O O O O Si Si Si O Si Si O O Si Si O Si O O O O O Si Si O O O O O O O O O O O Si O Si O O O Si O O O Si O O O O O O O O Si Si O O O O O O O O Hf Hf O Hf Hf O O Hf O O Hf Hf O O O Hf O O O O O O O Hf O O Hf Hf Hf Hf O O Hf Hf O O O Hf Hf O O O O O O Hf O O Hf Hf O O O O Hf O O Hf O O O Hf O Hf O Ta Pr O Pr O O O O O O O O O O O Ta O Ta Ta O O O O Ta O Ta", "tags": "01010001011101111101010101100000111011110001101110110101101000011001101012222211222222211221121212121111111222211221222111212212121221111122111111111111111111111111111111", "positions_angstrom": [[0.085, 1.847, 6.429], [1.034, 8.117, 9.507], [5.733, 1.923, 9.091], [0.549, 4.15, 18.767], [9.48, 2.924, 5.798], [9.494, 8.159, 6.369], [8.336, 3.964, 6.424], [4.286, 2.104, 13.372], [6.788, 7.422, 6.139], [3.181, 4.225, 11.216], [6.865, 1.43, 10.094], [4.809, 9.48, 13.008], [6.843, 3.628, 5.85], [0.16, 10.073, 12.696], [4.513, 7.142, 11.243], [2.18, 9.086, 13.726], [5.906, 6.705, 11.841], [3.269, 2.201, 14.589], [8.656, 5.58, 6.32], [8.292, 0.265, 12.189], [0.212, 9.227, 6.72], [0.115, 3.775, 11.615], [4.4, 2.756, 8.696], [0.241, 2.334, 12.364], [8.275, 7.118, 6.801], [8.711, 7.183, 9.902], [3.84, 3.256, 12.334], [4.267, 8.167, 5.357], [3.259, 9.254, 6.108], [3.869, 7.798, 8.476], [1.657, 8.867, 5.996], [5.261, 3.991, 6.111], [8.291, 2.465, 13.662], [8.088, 5.89, 10.652], [1.414, 8.671, 10.991], [4.216, 2.88, 5.486], [6.375, 9.231, 12.665], [6.982, 2.941, 12.888], [7.283, 5.958, 12.066], [3.577, 3.472, 9.852], [1.594, 2.156, 5.88], [10.28, 0.24, 6.233], [2.362, 7.375, 8.904], [4.782, 7.782, 9.785], [4.72, 9.08, 14.584], [8.092, 7.309, 8.421], [8.358, 1.569, 9.49], [4.375, 0.562, 12.807], [3.627, 5.787, 11.249], [3.715, 9.208, 7.678], [2.856, 2.054, 16.145], [8.309, 8.467, 10.816], [5.203, 6.975, 6.036], [9.882, 4.773, 12.663], [8.313, 3.641, 8.005], [6.577, 10.359, 10.324], [7.414, 9.616, 11.494], [0.012, 2.103, 8.03], [10.317, 7.058, 9.736], [4.516, 6.73, 7.476], [3.172, 1.799, 6.157], [5.078, 5.465, 5.411], [3.427, 1.845, 7.768], [1.595, 4.312, 11.338], [9.882, 3.569, 10.178], [3.462, 0.288, 5.6], [4.916, 3.97, 7.723], [6.919, 4.52, 12.667], [6.69, 2.294, 11.448], [9.313, 2.744, 8.898], [1.052, 8.727, 12.618], [0.502, 9.185, 8.338], [10.004, 5.987, 17.434], [4.358, 4.246, 22.83], [1.882, 2.49, 24.588], [4.691, 5.995, 24.641], [9.941, 2.488, 24.642], [1.882, 5.993, 24.588], [3.022, 0.726, 19.056], [9.536, 6.051, 19.465], [3.248, 9.492, 23.114], [7.131, 9.494, 24.586], [5.836, 7.741, 24.216], [0.584, 4.238, 24.217], [4.358, 0.743, 22.831], [1.831, 7.743, 22.629], [0.584, 7.739, 24.216], [1.594, 3.063, 16.391], [5.733, 9.443, 20.728], [0.587, 0.738, 24.217], [8.499, 9.491, 23.114], [1.616, 8.076, 16.296], [5.547, 0.7, 18.966], [9.611, 0.74, 22.83], [2.908, 9.378, 15.564], [7.081, 7.739, 22.629], [0.277, 7.385, 13.088], [1.882, 9.491, 24.588], [3.029, 9.444, 20.925], [7.132, 5.994, 24.589], [6.114, 3.591, 18.679], [0.545, 9.508, 20.853], [6.854, 0.697, 20.509], [7.087, 10.434, 16.209], [8.267, 0.656, 18.99], [1.765, 7.722, 20.541], [1.861, 4.273, 20.529], [3.247, 5.995, 23.115], [5.834, 0.741, 24.217], [4.69, 9.492, 24.641], [7.129, 2.491, 24.586], [8.763, 0.66, 16.714], [9.606, 9.533, 19.493], [9.942, 5.989, 24.639], [1.831, 4.242, 22.631], [2.981, 6.037, 21.021], [8.498, 2.489, 23.116], [8.498, 5.99, 23.114], [4.688, 2.495, 24.643], [8.219, 9.494, 20.994], [3.032, 2.488, 20.922], [8.077, 6.817, 13.158], [9.608, 4.237, 22.831], [0.514, 5.953, 20.746], [3.248, 2.494, 23.114], [7.081, 0.741, 22.63], [0.527, 2.604, 20.736], [5.833, 4.243, 24.218], [9.581, 2.515, 19.277], [7.078, 4.243, 22.632], [8.245, 2.503, 20.882], [1.831, 0.744, 22.63], [9.609, 7.74, 22.827], [6.82, 7.694, 20.475], [0.213, 0.789, 19.012], [0.342, 7.829, 18.952], [4.287, 9.526, 19.193], [5.616, 7.827, 18.806], [4.36, 7.744, 22.828], [9.941, 9.489, 24.641], [1.642, 0.804, 20.517], [8.113, 5.969, 21.009], [4.355, 2.378, 19.147], [4.281, 9.24, 17.108], [9.657, 1.048, 13.225], [7.016, 3.932, 16.412], [3.541, 4.331, 19.228], [6.242, 8.396, 16.347], [4.078, 2.467, 17.104], [2.262, 0.566, 16.235], [5.726, 5.753, 20.183], [3.992, 8.403, 12.107], [8.386, 5.153, 15.252], [9.29, 7.704, 15.381], [2.593, 5.706, 17.395], [5.761, 2.568, 13.932], [9.65, 9.456, 17.376], [5.754, 2.551, 20.834], [5.316, 5.856, 17.135], [9.623, 6.09, 14.05], [9.831, 0.746, 15.055], [6.855, 4.123, 20.378], [4.303, 6.092, 18.654], [0.66, 5.54, 15.247], [3.151, 7.66, 19.018], [8.83, 2.588, 17.243], [8.328, 7.729, 19.106], [1.121, 4.788, 16.918], [8.421, 4.354, 19.167], [10.409, 7.797, 16.827]]}, "structure_after_r2SCAN": {"cell_angstrom": [10.5, 10.5, 30.0], "elements": "Si Si O O O O Si Si O Si Si Si O O Si O O O O O Si Si Si O Si Si O O Si Si O Si O O O O O Si Si O O O O O O O O O O O Si O Si O O O Si O O O Si O O O O O O O O Si Si O O O O O O O O Hf Hf O Hf Hf O O Hf O O Hf Hf O O O Hf O O O O O O O Hf O O Hf Hf Hf Hf O O Hf Hf O O O Hf Hf O O O O O O Hf O O Hf Hf O O O O Hf O O Hf O O O Hf O Hf O Ta Pr O Pr O O O O O O O O O O O Ta O Ta Ta O O O O Ta O Ta", "tags": "01010001011101111101010101100000111011110001101110110101101000011001101012222211222222211221121212121111111222211221222111212212121221111122111111111111111111111111111111", "positions_angstrom": [[0.085, 1.847, 6.429], [1.035, 8.096, 9.496], [5.733, 1.923, 9.091], [0.722, 3.965, 18.796], [9.48, 2.924, 5.798], [9.494, 8.159, 6.369], [8.336, 3.964, 6.424], [4.391, 2.069, 13.4], [6.788, 7.422, 6.139], [3.255, 4.19, 11.255], [6.862, 1.359, 10.059], [4.984, 9.425, 13.021], [6.843, 3.628, 5.85], [0.217, 9.864, 12.857], [4.615, 7.1, 11.234], [2.305, 8.822, 13.708], [6.035, 6.667, 11.78], [3.373, 2.264, 14.605], [8.656, 5.58, 6.32], [8.508, 0.229, 11.974], [0.212, 9.227, 6.72], [0.206, 3.648, 11.619], [4.4, 2.756, 8.696], [0.388, 2.171, 12.303], [8.275, 7.118, 6.801], [8.768, 7.113, 9.863], [3.951, 3.188, 12.326], [4.267, 8.167, 5.357], [3.259, 9.254, 6.108], [3.869, 7.798, 8.476], [1.657, 8.867, 5.996], [5.261, 3.991, 6.111], [8.379, 2.32, 13.563], [8.195, 5.801, 10.611], [1.393, 8.576, 11.015], [4.216, 2.88, 5.486], [6.552, 9.27, 12.652], [7.059, 2.834, 12.84], [7.38, 5.861, 12.014], [3.599, 3.473, 9.862], [1.594, 2.156, 5.88], [10.28, 0.24, 6.233], [2.362, 7.375, 8.904], [4.801, 7.734, 9.767], [4.899, 8.899, 14.566], [8.092, 7.309, 8.421], [8.344, 1.577, 9.469], [4.478, 0.498, 12.929], [3.717, 5.749, 11.318], [3.715, 9.208, 7.678], [3.03, 1.894, 16.14], [8.405, 8.373, 10.816], [5.203, 6.975, 6.036], [9.936, 4.572, 12.702], [8.313, 3.641, 8.005], [6.658, 10.263, 10.234], [7.54, 9.581, 11.413], [0.012, 2.103, 8.03], [10.36, 6.985, 9.652], [4.516, 6.73, 7.476], [3.172, 1.799, 6.157], [5.078, 5.465, 5.411], [3.427, 1.845, 7.768], [1.669, 4.258, 11.41], [9.944, 3.506, 10.193], [3.462, 0.288, 5.6], [4.916, 3.97, 7.723], [6.995, 4.392, 12.52], [6.633, 2.092, 11.485], [9.313, 2.744, 8.898], [1.102, 8.521, 12.66], [0.502, 9.185, 8.338], [10.13, 5.737, 17.459], [4.532, 3.996, 22.818], [2.055, 2.24, 24.576], [4.864, 5.745, 24.63], [10.114, 2.238, 24.63], [2.055, 5.743, 24.576], [3.205, 0.488, 19.028], [9.73, 5.796, 19.489], [3.421, 9.242, 23.103], [7.304, 9.244, 24.574], [6.009, 7.491, 24.204], [0.758, 3.987, 24.205], [4.532, 0.493, 22.819], [2.004, 7.493, 22.617], [0.757, 7.489, 24.204], [1.729, 2.819, 16.5], [5.909, 9.183, 20.7], [0.76, 0.488, 24.206], [8.672, 9.241, 23.103], [1.712, 7.879, 16.277], [5.73, 0.462, 18.96], [9.784, 0.49, 22.818], [3.06, 9.126, 15.528], [7.254, 7.489, 22.617], [0.341, 7.176, 13.125], [2.055, 9.24, 24.576], [3.212, 9.2, 20.895], [7.306, 5.744, 24.577], [6.303, 3.351, 18.674], [0.726, 9.263, 20.847], [7.031, 0.446, 20.501], [7.253, 10.22, 16.222], [8.457, 0.418, 19.003], [1.952, 7.477, 20.531], [2.04, 4.033, 20.522], [3.42, 5.744, 23.103], [6.007, 0.491, 24.205], [4.863, 9.241, 24.63], [7.302, 2.24, 24.575], [8.924, 0.437, 16.724], [9.792, 9.288, 19.488], [10.115, 5.739, 24.628], [2.004, 3.992, 22.62], [3.16, 5.784, 21.017], [8.671, 2.238, 23.104], [8.671, 5.739, 23.102], [4.861, 2.245, 24.631], [8.394, 9.243, 20.981], [3.209, 2.242, 20.905], [8.146, 6.65, 13.174], [9.782, 3.987, 22.819], [0.695, 5.723, 20.778], [3.421, 2.244, 23.103], [7.254, 0.491, 22.618], [0.702, 2.359, 20.723], [6.006, 3.993, 24.206], [9.742, 2.267, 19.283], [7.252, 3.993, 22.62], [8.412, 2.239, 20.886], [2.004, 0.494, 22.618], [9.782, 7.49, 22.816], [7.007, 7.456, 20.441], [0.4, 0.548, 18.992], [0.534, 7.58, 18.943], [4.472, 9.282, 19.157], [5.841, 7.595, 18.732], [4.533, 7.493, 22.816], [10.114, 9.239, 24.63], [1.823, 0.557, 20.493], [8.273, 5.731, 21.004], [4.537, 2.134, 19.148], [4.393, 8.957, 17.092], [9.775, 0.928, 13.187], [7.015, 3.592, 16.367], [3.726, 4.092, 19.216], [6.403, 8.153, 16.304], [4.289, 2.257, 17.084], [2.511, 0.375, 16.112], [5.9, 5.519, 20.147], [4.162, 8.396, 12.083], [8.437, 4.907, 15.227], [9.301, 7.455, 15.458], [2.772, 5.478, 17.364], [5.873, 2.546, 13.968], [9.81, 9.228, 17.374], [5.924, 2.312, 20.826], [5.515, 5.586, 17.1], [9.658, 5.874, 14.091], [9.9, 0.68, 15.043], [7.038, 3.884, 20.38], [4.492, 5.834, 18.618], [0.743, 5.349, 15.281], [3.367, 7.389, 19.026], [8.902, 2.365, 17.265], [8.534, 7.482, 19.099], [1.268, 4.582, 16.925], [8.619, 4.094, 19.227], [10.522, 7.548, 16.837]]}, "notes_on_the_results": {"known_limit": "Where our DFT code holds a lanthanide's 4f shell in the core, it uses pslibrary's PAW files with an added f projector. That projector was set by agreement with VASP, so a repeat in VASP isn't wholly independent. "}, "run_times": ["melt and quench of 2 cells with the learned potential PET-MAD, 64 runs (170 atoms): 3,091 to 5,997 s each on 4 vCPUs (AMD EPYC, Intel Xeon).", "r²SCAN relaxation in our DFT code, 128 runs (170 atoms): 136 to 836 s each on 16 vCPUs (AMD EPYC, Intel Xeon).", "HSE06 single point in our DFT code, 4 runs (170 atoms): 491 to 578 s each on 16 vCPUs (AMD EPYC)."]}